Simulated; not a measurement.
{"material": "amorphous Ti₅₉Ba₄₁ oxide", "nominal_atomic_percent": {"Ba": 15.83, "O": 61.39, "Ti": 22.78}, "how_its_cells_were_made": "The learned potential PET-MAD-S 1.6 cooled 6 melts of about 101 atoms (starting temperature 3600 to 4300 K) at 80 to 94 K/ps, with its pressure corrected to DFT's, to 45% of their starting temperature, and then to 300 K in a few ps. VASP, in r²SCAN+rVV10 without spin, then relaxed each glass's atoms and volume at 0 K. Springs kept the hot anions from pairing. So fast a quench leaves more disorder than a real glass has, and the composition may really crystallise or unmix.", "cell": "Number 6 of 6. One cell's values scatter about the glass's.", "atoms_in_the_cell": {"Ba": 16, "O": 62, "Ti": 23}, "structure": {"method": "A learned potential's quench, last relaxed in r²SCAN+rVV10 by our DFT code.", "cubic_cell_side_angstrom": 11.61, "positions_angstrom": {"Ba": [[0.51, 0.76, 2.64], [9.2, 6.71, 0.79], [3.23, 3.36, 8.25], [0.63, 6.35, 7.57], [4.4, 6.39, 0.01], [7.33, 10.36, 11.13], [5.88, 2.54, 10.73], [8.9, 7.57, 5.39], [8.27, 5.3, 8.6], [6.39, 4.46, 2.9], [0.57, 8.69, 0.34], [5.56, 9.66, 6.07], [11.43, 4.6, 2.75], [11.34, 2.48, 7.39], [5.04, 0.87, 2.75], [0.82, 10.08, 6.85]], "O": [[10.11, 2.04, 1.72], [0.66, 1.18, 9.61], [10.63, 11.42, 8.24], [0.44, 11.36, 0.07], [6.88, 6.72, 1.64], [8.24, 1.31, 7.39], [4.94, 0.04, 0.28], [9.02, 10.84, 5.97], [3.84, 2.47, 5.13], [10.03, 9.27, 3.76], [4.45, 0.61, 7.28], [4.42, 6.85, 2.51], [9.83, 4.87, 6.5], [7.05, 4.58, 5.76], [3.5, 1.27, 9.73], [1.24, 8.67, 9.02], [10.29, 9.76, 10.31], [0.71, 4.28, 9.24], [1.61, 4.9, 0.67], [4.49, 5.34, 7.19], [8.33, 7.53, 10.14], [1.65, 4.03, 6.25], [2.73, 10.69, 10.47], [7.55, 0.0, 1.85], [3.03, 10.51, 1.97], [5.92, 5.62, 9.65], [7.59, 2.25, 3.8], [1.97, 8.08, 2.92], [0.03, 7.67, 5.33], [3.63, 3.88, 10.8], [9.61, 2.35, 5.41], [5.41, 9.08, 1.34], [3.62, 8.38, 4.8], [3.48, 9.99, 8.03], [1.86, 5.6, 3.98], [7.74, 2.75, 1.02], [9.27, 0.24, 3.65], [3.01, 8.44, 11.41], [7.13, 9.25, 3.61], [8.92, 9.28, 1.32], [6.29, 7.17, 7.08], [9.03, 5.0, 3.78], [4.4, 3.36, 1.74], [9.49, 0.94, 10.8], [8.4, 3.34, 10.12], [5.92, 2.91, 8.04], [3.68, 11.11, 4.63], [6.15, 0.31, 9.07], [8.1, 9.79, 8.45], [6.3, 6.92, 4.39], [1.67, 0.9, 6.39], [6.58, 0.6, 5.61], [3.55, 7.14, 9.07], [1.64, 2.94, 3.52], [10.47, 4.2, 0.1], [4.24, 5.25, 4.64], [9.96, 7.62, 7.81], [4.94, 9.68, 10.13], [1.04, 10.14, 4.08], [11.13, 7.2, 2.42], [2.12, 1.83, 0.66], [11.36, 6.58, 10.59]], "Ti": [[4.13, 10.04, 0.39], [5.12, 6.51, 8.38], [2.9, 3.49, 0.75], [8.93, 11.24, 7.69], [9.35, 8.57, 9.18], [8.48, 1.5, 2.37], [2.91, 8.84, 9.51], [6.07, 7.88, 2.67], [4.32, 11.26, 9.19], [0.34, 4.95, 10.86], [9.27, 2.74, 11.52], [2.71, 9.7, 3.59], [8.37, 0.94, 5.2], [6.26, 1.33, 7.49], [1.97, 0.75, 10.76], [8.83, 4.06, 5.27], [8.59, 10.09, 2.83], [2.55, 3.93, 4.72], [10.88, 11.55, 10.27], [0.06, 8.34, 3.71], [3.2, 6.82, 3.83], [5.69, 5.8, 5.74], [3.34, 0.89, 5.82]]}}, "density": {"method": "The volume that VASP's r²SCAN+rVV10 gave after the learned potential's quench.", "known_error": "It was 4% from the measured density (root mean square) in 45 oxide glasses and dense films.", "g_per_cm3": 4.55}, "thermal_conductivity": {"method": "Calculated by the harmonic theory of Allen and Feldman, in r²SCAN+rVV10 without spin, by our plane-wave PAW DFT code. That relaxed the cell's atoms again at its volume, to 0.003 eV/Å, and found its force constants by perturbation theory, at 500 eV and Γ. They were interpolated to 4×4×4 wavevectors, with the long-ranged forces of the Born charges. A mode's diffusivity sums its couplings to the others by the heat flux, and we gave that sum's delta function a Gaussian's standard deviation of 0.97 meV, which is four spacings of the lower half of the modes. The modes have Bose–Einstein statistics, and the structure is frozen at every temperature. Anharmonicity, the long free paths of sound waves, any electrons' heat and a film's interfaces are left out.", "known_error": "It usually reads low, and it failed its check on films. For about 55 bulk oxide glasses at room temperature, it gave a median 0.8 of the measured value, and 0.65 to 1.1 for eight in ten. About a quarter of those were measured as diffusivities, which we multiplied by our own heat capacities. For 19 oxide and nitride films the median was 0.8 too, but that range was 0.5 to 1.6, and it predicted the changes between one laboratory's films no better than assuming none. In–Zn and In–Ga–Zn oxides read 0.45 to 0.75, and no oxide of Hf or Zr could be checked. Other temperatures are nearly unchecked, and the cold values can be much lower still, as Si₃N₄'s was at 100 K.", "cautions": ["Some of these results are doubtful; see the notes after them."], "at_300_k_w_per_m_k": 0.612, "along_x_y_and_z_at_300_k_w_per_m_k": [0.584, 0.619, 0.634], "by_temperature_w_per_m_k": {"100 K": 0.35, "150 K": 0.452, "200 K": 0.524, "250 K": 0.575, "300 K": 0.612, "400 K": 0.66, "500 K": 0.688, "600 K": 0.704}, "notes_on_the_results": {"cautions": ["In this cell, some interpolated modes away from Γ are imaginary, and are left out."]}}, "dielectric_response": {"method": "Perturbation theory in r²SCAN+rVV10 by our DFT code, on a shifted 2×2×2 mesh, with the ions' part from the harmonic modes at Γ. One soft mode can dominate that part in a cell.", "known_error": "These weren't themselves checked against measurements. In 356 oxide cells both constants were a median 2% above those of a method in VASP, whose static constant erred by about 25% against measured oxides. That one was 1.6 to 1.8 times too high for five of nine films with much La or Zr, and only 0.4 to 0.6 of the four highest measured constants, those of Nb₂O₅, SrTa₂O₆, LaLuO₃ and a bismuth borate.", "electronic_dielectric_constant": 3.94, "static_dielectric_constant": 16.3, "mean_born_charges_e": {"Ba": 2.83, "O": -2.27, "Ti": 4.16}}, "run_times": ["r²SCAN+rVV10 relaxation, perturbation theory with a field and Allen–Feldman sums in our DFT code (101 atoms): 669 s on 16 vCPUs (AMD EPYC)."]}